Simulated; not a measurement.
{"formula": "Mg6GeO8", "space_group": "Fm-3m", "property": "dielectric response", "method": {"name": "r²SCAN perturbation theory, at 0 K", "program": "dft", "known_error": "In our tests against measurements, in r²SCAN, electronic permittivities of main-group and closed-shell compounds were typically 4% too high (65 crystals), and static ones under 20 were 4% off (85, mostly measured at room temperature)."}, "notes": ["The indices and the reflectance, at normal incidence, hold well below the gap and above the vibrations, and the polarisability is by Clausius and Mossotti's relation.", "Tensors have x along a and y in the plane of a and b, and a Born tensor is that of the atom at its site's listed position, with a row for each direction of the field. An element's sites are numbered in the structure's order.", "The listed frequencies are harmonic, at Γ and transverse, with each degenerate set given once. Stability away from Γ wasn't calculated.", "The remaining notes are on the crystal's structure and ground state.", "The gap in r²SCAN is typically 20 to 30% too narrow, by our tests."], "values": {"static_permittivity": 8.71, "electronic_permittivity": 2.99, "ionic_permittivity": 5.71, "refractive_index": 1.73, "principal_refractive_indices": [1.731, 1.731, 1.731], "birefringence": 0.0, "reflectance_below_the_gap": 0.072, "electronic_polarisability_Å3_per_formula_unit": 14.1, "static_permittivity_tensor": [[8.71, 0, 0], [0, 8.71, 0], [0, 0, 8.71]], "electronic_permittivity_tensor": [[2.99, 0, 0], [0, 2.99, 0], [0, 0, 2.99]], "born_charges_e": [{"site": "Mg", "mean": 1.98, "tensor": [[2.01, 0, 0], [0, 1.97, 0.44], [0, 0.44, 1.97]]}, {"site": "Ge", "mean": 3.37}, {"site": "O1", "mean": -1.92}, {"site": "O2", "mean": -1.9, "tensor": [[-2.02, 0, 0], [0, -1.85, 0], [0, 0, -1.85]]}], "infrared_active_frequencies_cm-1": [240, 383, 418, 457, 551, 586], "permittivity_that_each_adds": [0.04, 1.51, 3.69, 0.21, 0.25, 0.02], "other_optical_frequencies_cm-1": [211, 288, 307, 360, 390, 438, 465, 562, 596, 630], "highest_polar_longitudinal_frequency_cm-1": 721}, "structure": {"cell": {"a": 8.387}, "sites": [["Mg", "24d", 0, 0.25, 0.25], ["Ge", "4a", 0, 0, 0], ["O", "8c", 0.25, 0.25, 0.25], ["O", "24e", 0.2274, 0, 0]], "relaxed_in": "r²SCAN", "starting_structure": "a calculated one from the Alexandria database"}, "ground_state": {"method": "r²SCAN", "program": "dft", "energy_above_hull_meV_per_atom": 11, "magnetic_order": "none"}, "notes_on_the_results": {"notes": ["Of the 5.71 that the ions add to the mean permittivity, 3.69 comes from the vibration at 418 cm⁻¹ (kinetic energy 62% Mg and 38% O) and 1.51 from that at 383 cm⁻¹ (80% Mg and 18% O). The polar vibrations' mean frequency, weighted by what each adds and taken over inverse squares, is 413 cm⁻¹.", "The lowest optical vibration's kinetic energy is 97% Mg, and the highest one's 100% O.", "The structure's symmetry forbids piezoelectricity."]}, "run_times": {"this_property": ["r²SCAN DFPT Γ-point phonons, permittivity and Born charges with their ground state (15 atoms, 4×4×4 k-mesh, 4×4×4 k-mesh for the field's response in a reduced basis): 2.3 min on 16 vCPUs (Intel Xeon)."]}}